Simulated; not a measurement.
{"formula": "AgAuZn", "space_group": "P-6m2", "property": "plasma frequency and Fermi velocity", "method": {"name": "r²SCAN", "program": "The DFT code and BoltzTraP2 26.3.1", "known_error": "In our tests on 28 metals, its plasma frequencies missed the measured ones by 13% in the median and were mostly too high, most of all in the magnets Fe and FeSn, at 1.7 and 2.6 times the measured."}, "notes": ["BoltzTraP2 interpolated the bands from 449 irreducible k-points. The sums over the Fermi surface are at 300 K, without spin–orbit coupling. The plasma frequency is Drude's, unscreened. All electrons are taken to have one mean free path λ, which isn't calculated. Correlations that make electrons heavier are left out."], "caution": "The crystal's structure or ground state is in some doubt; see the notes after the results.", "structure": {"cell": {"a": 4.453, "c": 2.888}, "sites": [["Ag", "1a", 0, 0, 0], ["Au", "1d", "1/3", "2/3", 0.5], ["Zn", "1f", "2/3", "1/3", 0.5]], "relaxed_in": "r²SCAN", "starting_structure": "a calculated one from the Alexandria database"}, "values": {"plasma_frequency_eV": 8.58, "rms_fermi_velocity_1e5_m_per_s": 13.2, "resistivity_times_mean_free_path_1e-16_ohm_m2": 8.96, "lowest_plasma_frequency_eV": 7.98, "highest_plasma_frequency_eV": 8.87, "resistivity_times_mean_free_path_along_best_axis_1e-16_ohm_m2": 8.67, "resistivity_times_mean_free_path_along_worst_axis_1e-16_ohm_m2": 9.6}, "ground_state": {"method": "r²SCAN", "program": "dft", "energy_above_hull_meV_per_atom": 48, "magnetic_order": "none"}, "notes_on_the_results": {"notes": ["The plasma frequency is 8.87 eV in the ab plane and 7.98 along c, with a root mean square of 8.58. On their own k-mesh, these sums have 0.27 states per eV and atom at the Fermi level.", "The resistivity times λ is 8.67 × 10⁻¹⁶ Ω m² in the ab plane and 9.60 along c, with a harmonic mean of 8.96.", "The remaining notes are on the crystal's structure and ground state.", "The crystal's relaxation began in space group P3m1 with 3 atoms in the primitive cell, and ended within 0.03 Å of the higher symmetry of space group P-6m2.", "The crystal lies 48 meV per atom above another structure of this formula, one built by analogy with a form of CeAuZn, in space group P6_3/mmc."]}, "run_times": {"this_property": ["r²SCAN single point with band energies, 3 runs (3 atoms, 1,050 k-points): from 15 s (bands at 186 k-points) to 34 s (bands at 320 k-points) on 4 vCPUs (Intel Xeon), summing to 78 s.", "BoltzTraP2, band interpolation and Boltzmann transport, 2 runs (3 atoms, 3 bands): 6 s (186 irreducible k-points) and 6 s (449 irreducible k-points) on 4 vCPUs (AMD EPYC).", "Together these used 6.0 vCPU-minutes."]}}